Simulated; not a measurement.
{"formula": "CaAu10In", "space_group": "Pmmm", "property": "Bader charges", "method": {"name": "r²SCAN, with Bader's analysis of the density", "program": "our DFT code", "known_error": "In our tests on over 100 crystals, our DFT code's and VASP's mean charges of an element differed by 0.01 e in the median, and by about 0.3 e at most, in perchlorates, where our DFT code's match a calculation with all the electrons."}, "notes": ["Sites are numbered by element in the order of the structure's list, and are given only where an element's atoms differ by 0.05 e or more.", "A Bader charge is not an oxidation state: in a salt it's usually smaller, and in an alloy it also counts how the atoms share the space.", "Our own script averages the atoms' charges, and gives any maximum of the density on a bond between two like atoms of a non-metal or metalloid to those atoms.", "Electrons between the atoms, as in an electride, count as an atom's unless the density has a maximum there.", "The values leave out spin–orbit coupling."], "structure": {"cell": {"a": 4.658, "b": 5.61, "c": 9.476}, "sites": [["Ca", "1a", 0, 0, 0], ["Au", "1d", 0.5, 0, 0.5], ["Au", "1f", 0.5, 0.5, 0], ["Au", "2q", 0, 0, 0.3362], ["Au", "2r", 0, 0.5, 0.1805], ["Au", "4v", 0.5, 0.243, 0.2422], ["In", "1g", 0, 0.5, 0.5]], "relaxed_in": "r²SCAN", "starting_structure": "a calculated one from the Alexandria database"}, "values": {"mean_charges_e": {"Ca": 1.55, "Au": -0.23, "In": 0.73}, "charges_of_unlike_sites_e": {"Au1": -0.15, "Au2": -0.23, "Au3": -0.25, "Au4": -0.3, "Au5": -0.2}, "mean_basin_volumes_Å3": {"Ca": 14.8, "Au": 21.0, "In": 23.2}}, "ground_state": {"method": "r²SCAN", "program": "our DFT code", "energy_above_hull_meV_per_atom": 54, "magnetic_order": "none"}, "run_times": {"this_property": ["Our DFT code, r²SCAN single point with Bader charges (12 atoms, 378 k-points): 33 s on 16 vCPUs (Intel Xeon)."]}}